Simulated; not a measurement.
{"formula": "TiRh2Pd", "space_group": "P4/mmm", "property": "electric field gradients and quadrupole couplings", "method": {"name": "r²SCAN", "program": "our DFT code", "known_error": "In our tests on 74 crystals, 83 quadrupole couplings of various elements lay typically 10% from the measured ones, and within 25% four times in five, though small ones can be far off."}, "notes": ["The gradients are for atoms at rest. Vzz is the tensor's principal value of largest size. A coupling is the size of eQVzz/h, for the isotope's tabulated quadrupole moment Q (Stone, IAEA, INDC(NDS)-0833, 2021).", "The gradient at Pd is what is left of large parts that cancel. In our repeats of gradients over 0.3 × 10²¹ V/m² that passed our other checks, our DFT code's and VASP's sizes differed by over a quarter at 3 of 36 sites of Pd and 12 of 55 of Pt."], "caution": "Some of these results are doubtful; see the notes after them.", "values": {"sites": {"Ti": {"Vzz_1e21_V_per_m2": -0.55, "asymmetry": 0.0, "Vzz_axis": "along c", "isotope": "49Ti", "quadrupole_coupling_size_MHz": 3.29, "highest_NQR_line_MHz": 0.705}, "Rh": {"Vzz_1e21_V_per_m2": -3.69, "asymmetry": 0.31}, "Pd": {"Vzz_1e21_V_per_m2": -3.1, "asymmetry": 0.0, "isotope": "105Pd", "quadrupole_coupling_size_MHz": 49.4, "highest_NQR_line_MHz": 14.8}}}, "structure": {"cell": {"a": 3.881, "c": 3.764}, "sites": [["Ti", "1a", 0, 0, 0], ["Rh", "2e", 0, 0.5, 0.5], ["Pd", "1c", 0.5, 0.5, 0]], "relaxed_in": "r²SCAN", "starting_structure": "a calculated one from the Alexandria database"}, "ground_state": {"method": "r²SCAN", "program": "our DFT code", "energy_above_hull_meV_per_atom": 39, "magnetic_order": "none"}, "notes_on_the_results": {"notes": ["At Rh and Pd, a coarser mesh of k-points may change the gradient by up to a quarter, or by 0.04 × 10²¹ V/m² where it is small."]}, "run_times": {"this_property": ["Our DFT code, r²SCAN single point with electric field gradients (4 atoms, 17,640 k-points): 11 s on 16 vCPUs (AMD EPYC).", "Our DFT code, r²SCAN single point with electric field gradients (4 atoms, 6,750 k-points): 26 s on 4 vCPUs (AMD EPYC).", "Together these used 4.7 vCPU-minutes."]}}